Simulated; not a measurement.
{"formula": "Cr2N", "space_group": "P-31m", "property": "relaxed structure and ground state", "method": {"name": "LAK", "program": "VASP 6.6.1", "in_general": "The crystal is relaxed with density functional theory in VASP, a plane-wave PAW code, using LAK, a meta-GGA functional, with spin. DFT starts from a learned potential's guess (PET-MAD or PET-OMat) where that lies near the starting structure, and from the starting structure too where the guess goes far. A few collinear magnetic orders are tried wherever a moment survives, and the relaxation keeps the starting symmetry unless such an order lowers it. All this is at 0 K, for perfectly ordered crystals, without zero-point energy, spin–orbit coupling, a Hubbard U or long-range dispersion forces. VASP gives the energies, forces and stresses, and our own optimiser moves the atoms and the cell, with the stress corrected for the finite cutoff."}, "caution": "Some of these results are doubtful; see the notes after them.", "structure": {"cell": {"a": 4.952, "c": 4.604}, "sites": [["Cr", "6k", 0.334, 0, 0.246], ["N", "1a", 0, 0, 0], ["N", "2d", "1/3", "2/3", 0.5]], "relaxed_in": "LAK", "starting_structure": "a measured one from the Crystallography Open Database", "before_relaxation": {"space_group": "P-31m", "cell": {"a": 4.811, "c": 4.477}, "sites": [["Cr", "6k", 0.333, 0, 0.2491], ["N", "1a", 0, 0, 0], ["N", "2d", "1/3", "2/3", 0.5]]}}, "values": {"volume_Å3_per_atom": 10.86, "density_g_per_cm3": 6.01, "formation_energy_eV_per_atom": -0.294, "band_gap_eV": 0.0, "magnetic_order": "antiferromagnetic", "net_spin_moment_μB_per_formula_unit": 0.0, "largest_atomic_spin_moment_μB": 2.25}, "measured": ["Measured at an unlisted temperature: a = 4.811 Å and c = 4.477 Å (Cabana et al., Inorganic Chemistry, 2004; COD 4311894). The relaxed volume is 8.9% larger. In the measured cell, the relaxed fractional coordinates put every atom within 0.02 Å of its measured place."], "notes_on_the_results": {"notes": ["Relaxed Cr₂N: space group P-31m, 9 atoms in the primitive cell, 10.86 Å³ per atom, 6.01 g/cm³", "Neighbours: Cr has 3 N (1 at 2.00 and 2 at 2.02 Å) and 12 Cr (3 at 2.80 and 9 at 2.86 Å). N1 has 6 Cr at 2.00 Å [NCr₆ octahedron]. N2 has 6 Cr at 2.02 Å [NCr₆ octahedron].", "Formation energy: −0.294 eV per atom, from antiferromagnetic bcc Cr (space group Im-3m) and N₂ molecules.", "Magnetism: antiferromagnetic, with no net moment. Spins are opposed in 2/3 of the Cr–Cr pairs at 2.80 Å and in 2/3 at 2.86 Å. The spins form alternating (100) layers, 1.4 Å apart. The pairs that N bridges at over 140° are Cr–N–Cr at 4.01 Å (180°) and 4.04 Å (180°), all parallel. The moments within atomic spheres, whose radii are about 0.4 of each atom's shortest bond and so grow with it, are Cr ±2.25 and ±2.05; N1 ±0.18; N2 ±0.11 μB.", "This is the lowest state found from 32 collinear starts. On one structure close to the final one, rougher runs with fewer k-points give the states these energies in meV per Cr, by the share of pairs that are opposed: this order (2/3 of other Cr–Cr at 2.80 Å, 2/3 of bridged Cr–Cr at 2.80 Å, none at 4.01 Å and none at 4.04 Å), −361; all of other Cr–Cr at 2.80 Å, 1/3 of bridged Cr–Cr at 2.80 Å, all at 4.01 Å and 1/3 at 4.04 Å, −316; 1/3 of other Cr–Cr at 2.80 Å, 1/3 of bridged Cr–Cr at 2.80 Å, all at 4.01 Å and none at 4.04 Å, −251; all of other Cr–Cr at 2.80 Å, all of bridged Cr–Cr at 2.80 Å, all at 4.01 Å and all at 4.04 Å, −59; parallel (1.7 μB on Cr), 0. With each relaxed and with the full k-points, this state lies 340 meV per Cr below parallel spins. The list leaves out further states, from −246 up.", "By our own fit to the orders' energies, the couplings compete. So a non-collinear order, which this search leaves out, is likely to be lower.", "This order strains the crystal by up to 1.2% and shifts atoms by up to 0.09 Å, which is averaged out in the structure above. Before that averaging, 2/3 of Cr has 3 N (1 at 2.00, 1 at 2.02 and 1 at 2.04 Å) and 1/3 has 3 N at 2.01 Å.", "Band gap (LAK): none, so it is a metal. The density of states at the Fermi level, averaged over about 0.1 eV, is 0.39 per eV per atom."]}, "run_times": {"this_calculation": ["VASP, LAK single point, 18 runs (light settings): from 2.0 min (9 atoms, 80 k-points, spin-polarised) to 3.7 h (18 atoms, 150 k-points, spin-polarised) on 4 vCPUs, summing to 5.5 h.", "VASP, LAK single point, 27 runs (spin-polarised): from 3.2 min (9 atoms, 7×7×7 k-mesh, light settings) to 40 min (18 atoms, 320 k-points) on 16 vCPUs, summing to 4.6 h.", "The learned potential PET-OMat, finite-difference Hessian to precondition DFT's relaxation, 13 runs: from 6 s (9 atoms) to 13 s (18 atoms) on 4 vCPUs, summing to 2.0 min.", "VASP, LAK relaxation, 11 runs (spin-polarised): from 8.1 min (9 atoms, 252 k-points, 4 steps) to 85 min (18 atoms, 108 k-points, 10 steps) on 16 vCPUs, summing to 5.3 h.", "VASP, LAK relaxation, 2 runs (18 atoms, spin-polarised): 59 min (320 k-points, 6 steps) and 68 min (144 k-points, 8 steps) on 32 vCPUs (AMD EPYC).", "VASP, LAK single point with band energies (18 atoms, 320 k-points, bands at 205 k-points, spin-polarised): 50 min on 32 vCPUs (AMD EPYC).", "Together these used 274 vCPU-hours."]}}